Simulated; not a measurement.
{"formula": "PdPt4Zn5", "space_group": "P4/mmm", "property": "orbital make-up of the electronic states", "method": {"name": "r²SCAN, with Löwdin's projections of the states", "program": "our DFT code", "known_error": "In our tests on 61 crystals, our DFT code and VASP agreed within 0.05 eV on a centre and 1 point on a share nine times in ten, but another choice of orbitals often changes a share by 10 to 60% of itself, and typically moves a centre by 0.1 eV, or by 0.3 for an early metal's d and 0.7 for a metal's p."}, "notes": ["Our DFT code projects the states on free atoms' orbitals, made orthogonal by Löwdin's method, and our own script averages over energy, so counts and shares are approximate.", "A shell's centre is the mean energy of the middle 80% of its filled states, over all its element's atoms, and its marks are the means around their 10% and 90% points. Its count includes its share of the bonds, so a formally empty shell has one too.", "In our tests against measurement (in arXiv:1505.05245 and arXiv:2007.11150), r²SCAN put the d states of Zn and Cd 1.6 to 3.2 eV too high.", "Energies are from the Fermi level, and states are counted down to −12 eV, or −17 for Zn 3d. A shell may have gaps between its marks, so its centre is a mean and needn't be a level. Weight in a distant band can pull a mark far out, and the centre too.", "Densities of states are of both spins, and are converged to about 5%, except beside narrow peaks and in dips. Those at the Fermi level are averaged over about 0.1 eV, so beside a steep edge they take in its tail.", "These states are calculated without spin–orbit coupling, which would split Pt 5d."], "caution": "Some of these results are doubtful; see the notes after them.", "values": {"filled_shells": {"Pd 4d": {"electrons_per_atom": 9.6, "centre_eV": -3.18, "lower_mark_eV": -5.4, "upper_mark_eV": -1.8}, "Pt 5d": {"electrons_per_atom": 9.3, "centre_eV": -3.43, "lower_mark_eV": -6.2, "upper_mark_eV": -1.7}, "Zn 3d": {"electrons_per_atom": 10.0, "centre_eV": -7.43, "lower_mark_eV": -7.9, "upper_mark_eV": -6.3}}, "states_at_the_fermi_level_per_eV_per_atom": 0.2, "mean_states_per_eV_per_atom_in_ranges_from_the_fermi_level": {"−1.5 to 0 eV": 0.32, "−0.3 to 0 eV": 0.21, "0 to 0.3 eV": 0.19, "0 to 1.5 eV": 0.26}, "shares_at_the_fermi_level_percent": {"Pt 5d": 32, "Pd 4d": 5, "Zn 3d": 2, "the rest": 61}, "states_at_the_fermi_level_per_eV_per_atom_of_its_element": {"Pd 4d": 0.1, "Pt 5d": 0.16, "Zn 3d": 0.008}}, "structure": {"cell": {"a": 2.86, "c": 17.228}, "sites": [["Pd", "1a", 0, 0, 0], ["Pt", "2g", 0, 0, 0.1981], ["Pt", "2g", 0, 0, 0.3994], ["Zn", "1d", 0.5, 0.5, 0.5], ["Zn", "2h", 0.5, 0.5, 0.0987], ["Zn", "2h", 0.5, 0.5, 0.2991]], "relaxed_in": "r²SCAN", "starting_structure": "a calculated one from the Alexandria database"}, "ground_state": {"method": "r²SCAN", "program": "our DFT code", "energy_above_hull_meV_per_atom": 3, "magnetic_order": "none"}, "notes_on_the_results": {"notes": ["Within 1.5 eV of the Fermi level the density of states, per eV and atom and averaged over about 0.1 eV, is highest (0.67) at the lower end of that range. Within 1.5 eV of the Fermi level it is lowest (0.19) at +0.20 eV.", "The rest of the states lies in shells that aren't named, such as most elements' outer s, or in no orbital, as between the atoms. At the Fermi level it is so large that the named shells are a poor description. Most metals' empty p shells aren't projected on, so their neighbours' counts and shares take in part of that weight."]}, "run_times": {"this_property": ["Our DFT code, r²SCAN single point with density of states (10 atoms, 432 k-points, 2,116-point k-mesh for the density of states): 19 s on 16 vCPUs (AMD EPYC)."]}}